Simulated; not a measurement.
{"formula": "Ba2B4Se13", "space_group": "P2_1/c", "property": "point defect", "of": {"defect": "O on Se's site", "site": ["Se", "4e", 0.0864, 0.1153, 0.4878]}, "method": {"name": "HSE06 supercell at one k-point, with the atoms held where r²SCAN left them after a search in PBEsol, and corrected for its size", "program": "VASP 6.6.1, with our DFT code for the band gap and the permittivities, and pydefect 0.10.1 for the correction"}, "notes": ["Charges from +2 to −2 were calculated, in a supercell of 76 atoms whose images lie 11.8 Å apart. There, at one mean-value k-point, away from Γ, VASP relaxed 17 defect structures with PBEsol, and then, with r²SCAN, the best at each charge that the defect held. A relaxation stops, often at its first step in the second functional, once it is predicted to gain under 4 meV more in the first or 8 meV in the second, and that gain is counted. One that runs out of steps may have up to 50 meV left. The size correction (after Kumagai and Oba) uses a static permittivity of 8.4 to 11.1 by axis. Of three sites it is on the one that is lowest at a charge of 0, by 1.11 and 1.37 eV in PBEsol. Its other charges were started only there, and on another site its levels may differ. Of the 13 sites that Se has, only three were calculated.", "An electron that might trap itself beside it wasn't sought. Only the nearest neighbours are listed, so longer bonds may be left out.", "The remaining notes are on the crystal's structure and ground state.", "The gap in r²SCAN is typically 20 to 30% too narrow, by our tests."], "caution": "Some of these results are doubtful; see the notes after them.", "values": {"host_band_gap_eV": 2.25, "stable_charges": null, "transition_levels": [{"charges": "0/-2", "above_valence_band_eV": null, "below_conduction_band_eV": null}]}, "structure": {"cell": {"a": 12.89, "b": 11.791, "c": 13.103, "beta": 103.54}, "sites": [["Ba", "4e", 0.1028, 0.1008, 0.2197], ["Ba", "4e", 0.3624, 0.5909, 0.1081], ["B", "4e", 0.0299, 0.726, 0.0876], ["B", "4e", 0.2167, 0.2204, 0.52], ["B", "4e", 0.2368, 0.7314, 0.2948], ["B", "4e", 0.4842, 0.7269, 0.3993], ["Se", "4e", 0.0395, 0.1501, 0.8381], ["Se", "4e", 0.0864, 0.1153, 0.4878], ["Se", "4e", 0.1026, 0.6823, 0.4905], ["Se", "4e", 0.1323, 0.6254, 0.1951], ["Se", "4e", 0.1655, 0.6734, 0.8915], ["Se", "4e", 0.1849, 0.1131, 0.9844], ["Se", "4e", 0.2821, 0.2061, 0.6777], ["Se", "4e", 0.2976, 0.6422, 0.7144], ["Se", "4e", 0.3107, 0.1433, 0.433], ["Se", "4e", 0.3543, 0.621, 0.3706], ["Se", "4e", 0.419, 0.1545, 0.1857], ["Se", "4e", 0.4415, 0.6087, 0.8637], ["Se", "4e", 0.4552, 0.2255, 0.9426]], "relaxed_in": "r²SCAN", "starting_structure": "a measured one from the Crystallography Open Database"}, "ground_state": {"method": "r²SCAN", "program": "our DFT code", "energy_above_hull_meV_per_atom": 0, "magnetic_order": "none"}, "notes_on_the_results": {"notes": ["VASP then ran HSE06 on four of the defect's structures and on the perfect cell, with the atoms held. Those are the states that were stable in r²SCAN or might become so, and the hybrid hasn't tested any other charge. The valence-band top is the perfect cell's highest level, moved by r²SCAN's step from its k-point to the true top, and the gap of 2.2 eV is HSE06's by our DFT code.", "The study in r²SCAN has these doubts. At a charge of +1 no opposite charge draws the hole, and the perfect crystal may trap one about as deeply, as it did in about half of our other such cases. So that charge's energy and levels aren't settled. At a charge of −2, but for the move of the conduction-band bottom to HSE06's, electrons are bound hardly more deeply than in the perfect crystal, if at all, and may lie on the host. So that charge isn't counted. Whether a charge more positive than 0 is stable isn't known, since that turns on an energy that this method can't give. Whether a charge more negative than 0 is stable isn't known, since that turns on an energy that this method can't give. The hybrid ran only on its structures, so a level beside a charge of +1 and −2 isn't settled here either.", "As the Fermi level rises through the gap, the defect's charge seems to go from 0 to −2. (0/−2) isn't settled, and came out 1.44 eV above the valence-band top and 0.81 eV below the conduction-band bottom. It takes more than one electron at once (negative U), and there the charge −1 lies 0.32 eV higher. No positive state was found to be stable in the gap (though the crossing (+1/0) lies only 0.04 eV inside the valence band).", "Counting from the valence-band top, the study from r²SCAN's energies, in the same gap, has (+1/0) at 0.18 eV; (0/−2) at 1.37 eV. That study's energy at a charge of +1 isn't plain r²SCAN's, whose self-interaction tends to spread a carrier. The trapped hole's energy is taken from its orbital, as calculated in the same structure without that carrier. Not all of that study's levels are settled.", "At a charge of 0, it has 2 B at 1.42 Å, where Se had 2 B at 2.05 Å, and lies 0.6 Å off the site. At a charge of −2, it has 2 B at 1.42 Å, where Se had 2 B at 2.05 Å, and lies 0.6 Å off the site, and one Ba atom has moved 1.0 Å towards the defect's site."], "on_the_method": {"known_error": "This sort of defect wasn't checked systematically, but donors' levels deeper than 0.1 eV were 0.3 eV from measured ones on average, and anion vacancies' 0.5 eV."}}, "run_times": {"this_property": ["Our DFT code, r²SCAN single point (76 atoms, 6 k-points): 21 s on 16 vCPUs (AMD EPYC).", "Our DFT code, HSE06 single point with band energies (76 atoms, 2 k-points, bands at 1 k-point): 45 min on 32 vCPUs (AMD EPYC).", "Our DFT code, r²SCAN single point with band energies (76 atoms, 12 k-points, bands at 4 k-points): 39 s on 16 vCPUs (AMD EPYC).", "Our DFT code, r²SCAN DFPT Γ-point phonons, permittivity and Born charges with their ground state (76 atoms, 8 k-points, further k-points of its own for the field's response): 32 min on 16 vCPUs (AMD EPYC).", "pydefect, finite-size charge corrections, 30 runs: 2 to 6 s each on 4 vCPUs, summing to 93 s.", "Its runs, timed or not, include those on the perfect crystal, and the semilocal search for the defect's structures."]}}